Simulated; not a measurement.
{"formula": "K3Bi2NpTe6", "space_group": "C2/m", "property": "effective masses", "method": {"name": "r²SCAN+rVV10 without spin–orbit coupling or phonons, as the bare bands' conductivity masses, averaged over each edge's carriers at 300 K", "program": "The DFT code and BoltzTraP2 26.3.1"}, "notes": ["A carrier's mass is the harmonic mean over directions.", "The distance to the next band is the least at one k-point, among the states within 0.1 eV of the edge.", "The masses are averaged over magnetic domains.", "The moments are held in their order, which a real crystal may have lost at 300 K. Another order, even of nearly the same energy, can halve or double a heavy mass.", "Values are capped at 50 mₑ. A heavier mass is only rough, and the interpolation's noise can make it far too light.", "In reality an actinide's 5f bands are much changed by spin–orbit coupling and by correlation, which are left out, so the figures for any edge that is made of them are only a rough guide.", "The remaining notes are on the crystal's structure and ground state.", "A partly filled 5f shell has several states in r²SCAN, and a calculation can end in one that is up to 0.1 eV per atom above the lowest, with another gap and another ranking of the magnetic orders.", "The ground state's moments on neptunium are the spins alone, without the orbital moments that spin–orbit coupling brings. The real moments on neptunium, and their order, may be quite different, or they may vanish.", "The ground state's band edges weren't searched for again with spin–orbit coupling, so its gap with that may be too wide. The ground state's two gaps alone don't show whether spin–orbit coupling has inverted the bands.", "With moments on an open 5f shell, the gap in r²SCAN+rVV10 was typically one to two thirds of HSE06's in our tests, both without spin–orbit coupling, which may narrow them.", "With spin–orbit coupling a gap in r²SCAN+rVV10 is usually too narrow, unless the bands are inverted, so it needn't be nearer the real one than the gap without.", "r²SCAN+rVV10 can choose the wrong magnetic order, or give one to a crystal that really has none."], "caution": "Some of these results are doubtful; see the notes after them.", "values": {"electron_mass_mₑ": 0.68, "electron_masses_by_direction_mₑ": {"along b": 0.45, "along a": 0.46, "normal to the ab plane": 32}, "electron_density_of_states_mass_mₑ": 1.3, "effective_density_of_conduction_states_at_300_K_per_cm3": 3.7e+19, "distance_to_the_next_conduction_band_of_its_spin_eV": 0.17, "hole_mass_mₑ": 12, "hole_masses_by_direction_mₑ": {"at 3° from [101]": 4.8, "along b": 45, "at 8° from [10−1]": "over 50"}, "hole_density_of_states_mass_mₑ": 7.2, "effective_density_of_valence_states_at_300_K_per_cm3": 4.9e+20, "distance_to_the_next_valence_band_of_its_spin_eV": 0.08}, "structure": {"cell": {"a": 7.882, "b": 13.651, "c": 8.569, "beta": 107.86}, "sites": [["K", "2a", 0, 0, 0], ["K", "4g", 0, 0.3331, 0], ["Bi", "4h", 0, 0.1667, 0.5], ["Np", "2d", 0, 0.5, 0.5], ["Te", "4i", 0.2366, 0, 0.7163], ["Te", "8j", 0.2398, 0.3322, 0.716]], "relaxed_in": "r²SCAN+rVV10", "starting_structure": "a calculated one from the Alexandria database"}, "ground_state": {"method": "r²SCAN+rVV10", "program": "dft", "energy_above_hull_meV_per_atom": 5, "magnetic_order": "antiferromagnetic"}, "notes_on_the_results": {"notes": ["Spin–orbit coupling, which is left out, takes much of r²SCAN+rVV10's gap, so the real masses may be far from these, and even several times lighter.", "Holes: 4.82 mₑ at 3° from [101], 44.6 along b and 67 at 8° from [10−1], with a harmonic mean of 12.3. Their density-of-states mass, with all bands and valleys, is 7.22 mₑ. At the edge's own wavevector, the next band of its spin lies 0.15 eV lower. Among the states within 0.1 eV of the edge, that vertical distance falls to about 0.08 eV.", "The magnetic cell is twice as large as the crystal's primitive cell. That folds the bands, so the next band can be the same one, brought from another wavevector.", "The remaining notes are on the crystal's structure and ground state.", "The spins lie 7.9 Å or more apart and hardly couple, so they would be paramagnetic at all but the lowest temperatures."], "on_the_method": {"known_error": "We have no test on magnets or on bands as narrow as its holes', whose masses depend strongly on the functional, and whose real carriers often hop as small polarons."}}, "run_times": {"this_property": ["r²SCAN+rVV10 single point with band energies, 5 runs (24 atoms, 64 k-points, spin-polarised): from 4.9 min (bands at 38 k-points) to 17 min (bands at 320 k-points) on 16 vCPUs, summing to 58 min.", "BoltzTraP2, band interpolation and Boltzmann transport (24 atoms, 22 bands, 538 irreducible k-points): 9 s on 4 vCPUs (AMD EPYC).", "Together these used 16 vCPU-hours."]}}